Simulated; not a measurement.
{"formula": "Y4BiSeS2", "space_group": "P2/m", "property": "orbital make-up of the electronic states", "method": {"name": "r²SCAN, with Löwdin's projections of the states", "program": "our DFT code", "known_error": "In our tests on 61 crystals, our DFT code and VASP agreed within 0.05 eV on a centre and 1 point on a share nine times in ten, but another choice of orbitals often changes a share by 10 to 60% of itself, and typically moves a centre by 0.1 eV, or by 0.3 for an early metal's d and 0.7 for a metal's p."}, "notes": ["Our DFT code projects the states on free atoms' orbitals, made orthogonal by Löwdin's method, and our own script averages over energy, so counts and shares are approximate.", "A shell's centre is the mean energy of the middle 80% of its filled states, over all its element's atoms, and its marks are the means around their 10% and 90% points. Its count includes its share of the bonds, so a formally empty shell has one too.", "Energies are from the Fermi level, and states are counted down to −17 eV. A shell may have gaps between its marks, so its centre is a mean and needn't be a level. Weight in a distant band can pull a mark far out, and the centre too.", "Densities of states are of both spins, and are converged to about 5%, except beside narrow peaks and in dips. Those at the Fermi level are averaged over about 0.1 eV, so beside a steep edge they take in its tail.", "The rest of the states lies in shells that aren't named, such as most elements' outer s, or in no orbital, as between the atoms. Most metals' empty p shells aren't projected on, so their neighbours' counts and shares take in part of that weight.", "The d shell of Y is wide enough to take in part of the neighbours' states, so its weight in the filled states and at the Fermi level can be too high.", "These states are calculated without spin–orbit coupling, which would split Bi 6p and Se 4p."], "values": {"filled_shells": {"Y 4d": {"electrons_per_atom": 2.1, "centre_eV": null, "lower_mark_eV": null, "upper_mark_eV": -0.4}, "Bi 6s": {"electrons_per_atom": 1.5, "centre_eV": -11.43, "lower_mark_eV": -11.6, "upper_mark_eV": -10.7}, "Bi 6p": {"electrons_per_atom": 3.9, "centre_eV": -2.71, "lower_mark_eV": -4.5, "upper_mark_eV": -1.5}, "Se 4p": {"electrons_per_atom": 4.7, "centre_eV": -4.68, "lower_mark_eV": -5.7, "upper_mark_eV": -3.5}, "S 3p": {"electrons_per_atom": 4.6, "centre_eV": -5.55, "lower_mark_eV": -6.3, "upper_mark_eV": -4.5}}, "states_at_the_fermi_level_per_eV_per_atom": 0.35, "mean_states_per_eV_per_atom_in_ranges_from_the_fermi_level": {"−1.5 to 0 eV": 0.27, "−0.3 to 0 eV": 0.31, "0 to 0.3 eV": 0.37, "0 to 1.5 eV": 0.54}, "shares_at_the_fermi_level_percent": {"Y 4d": 81, "Bi 6p": 5, "S 3p": 3, "Se 4p": 2, "the rest": 8}, "states_at_the_fermi_level_per_eV_per_atom_of_its_element": {"Y 4d": 0.56, "Bi 6s": 0.004, "Bi 6p": 0.15, "Se 4p": 0.061, "S 3p": 0.045}}, "structure": {"cell": {"a": 7.053, "b": 4.069, "c": 7.168, "beta": 109.07}, "sites": [["Y", "2m", 0.2499, 0, 0.7242], ["Y", "2n", 0.2704, 0.5, 0.2832], ["Bi", "1a", 0, 0, 0], ["Se", "1e", 0.5, 0.5, 0], ["S", "1f", 0, 0.5, 0.5], ["S", "1g", 0.5, 0, 0.5]], "relaxed_in": "r²SCAN", "starting_structure": "a calculated one from the Alexandria database"}, "ground_state": {"method": "r²SCAN", "program": "our DFT code", "energy_above_hull_meV_per_atom": 53, "magnetic_order": "none"}, "notes_on_the_results": {"notes": ["Part of Y 4d lies far down, among the s bands, which pull its lower mark down to −10.3 eV, and can pull its centre too, which comes out at −3.56 eV, so neither is given as a value.", "Within 1.5 eV of the Fermi level the density of states, per eV and atom and averaged over about 0.1 eV, is highest (0.79) at the upper end of that range. Within 1.5 eV of the Fermi level it is lowest (0.13) at −1.15 eV."]}, "run_times": {"this_property": ["Our DFT code, r²SCAN single point with density of states (8 atoms, 324 k-points, 1,600-point k-mesh for the density of states): 36 s on 16 vCPUs (AMD EPYC)."]}}